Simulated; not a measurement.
{"formula": "Ca2BiSbO6", "space_group": "R-3", "property": "refractive index and optical absorption", "method": {"name": "r²SCAN with spin–orbit coupling, by independent particles, with the shift that would give HSE06's gap without the coupling, and without excitons, local fields or phonons", "program": "dft", "known_error": "In our tests it missed 15 measured gaps of compounds of Tl, Pb or Bi by 0.4 eV on average, mostly too low, and eight refractive indices were 4% too high."}, "notes": ["Each transition is smeared by 0.1 eV, which limits how well an onset is placed.", "The remaining notes are on the crystal's structure and ground state.", "With spin–orbit coupling a gap in r²SCAN is usually too narrow, so it needn't be nearer the real one than the gap without."], "values": {"refractive_index_at_long_wavelengths": 2.12, "electronic_permittivity": 4.48, "refractive_index_at_589_nm": 2.2, "refractive_index_at_589_nm_by_polarisation": {"across c": 2.24, "along c": 2.13}, "birefringence_at_long_wavelengths": 0.091, "birefringence_at_589_nm": 0.102, "abbe_number": 16, "onset_of_direct_absorption_at_1_per_μm_eV": 3.9, "onset_above_band_gap_eV": 0.47, "onset_of_direct_absorption_at_10_per_μm_eV": 3.9, "direct_absorption_at_589_nm_per_μm": 0, "efficiency_of_an_ideal_solar_cell_0.5_μm_thick_by_direct_absorption_percent": 0.1}, "structure": {"cell": {"a": 5.875, "c": 14.126}, "sites": [["Ca", "6c", 0, 0, 0.2755], ["Bi", "3a", 0, 0, 0], ["Sb", "3b", 0, 0, 0.5], ["O", "18f", 0.0304, 0.287, 0.5842]], "relaxed_in": "r²SCAN", "starting_structure": "a calculated one from the Alexandria database"}, "ground_state": {"method": "r²SCAN", "program": "dft", "energy_above_hull_meV_per_atom": 56, "magnetic_order": "none"}, "notes_on_the_results": {"notes": ["Every transition is moved up by 0.71 eV, which without the coupling would make the least direct gap 4.23 eV, as in HSE06. The coupling narrows r²SCAN's least direct gap by 0.33 eV, to 3.18 eV, which the shift makes 3.90 eV. It narrows r²SCAN's band gap by 0.33 eV, and the same change turns the 3.76 eV in HSE06 into 3.42 eV.", "Up to 11 eV, the mean ε₂, smoothed by 0.1 eV, has peaks of 7.3 at 4.1 eV, 6.8 at 5.4 eV, 3.8 at 7.8 eV and 4.1 at 9.5 eV.", "Without the coupling, by the same functional and shift, absorption would reach 1 per μm at 4.23 eV, which is 0.47 eV above its band gap of 3.76 eV; the index at 589 nm would be 2.15; the Abbe number would be 21.2; a film's efficiency would be 0.0%.", "The remaining notes are on the crystal's structure and ground state.", "Without spin–orbit coupling, a wide gap in r²SCAN of an oxide of Bi is typically within about 10% of the measured edge of absorption."]}, "run_times": {"this_property": ["r²SCAN single point (10 atoms, 4×4×4 k-mesh): 6 s on 4 vCPUs (Intel Xeon).", "HSE06 single point with band energies (10 atoms, 50 k-points, bands at 3 k-points): 13 s on 16 vCPUs (AMD EPYC).", "r²SCAN+SOC single point with band energies (10 atoms, 4×4×4 k-mesh, with a search for the band edges over many further k-points): 8 s on 16 vCPUs (AMD EPYC).", "r²SCAN+SOC single point with independent-particle optics (10 atoms, 98 k-points, 6,272-point k-mesh for the optics, 168 bands): 8.6 min on 16 vCPUs (AMD EPYC).", "r²SCAN single point with independent-particle optics (10 atoms, 98 k-points, 6,272-point k-mesh for the optics, 84 bands): 51 s on 16 vCPUs (AMD EPYC).", "r²SCAN single point with independent-particle optics (10 atoms, 5×5×5 k-mesh, 84 bands, k·p interpolation between the k-points): 21 s on 4 vCPUs (Intel Xeon).", "Together these used 2.6 vCPU-hours."]}}